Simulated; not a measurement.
{"formula": "RbAs4O6F", "space_group": "P6/mmm", "property": "refractive index and optical absorption", "method": {"name": "r²SCAN+rVV10 by independent particles, moved to HSE06's gap, without excitons, local fields, phonons or spin–orbit coupling", "program": "dft", "known_error": "In our tests on 54 crystals with direct gaps over 1.2 eV, it missed the refractive index measured below the gap by 3% on average, while Abbe numbers were about a quarter too high, and absorption near the edge was often only half the measured."}, "notes": ["Local fields would lower the index and the absorption most for light polarised perpendicular to its layers. In our tests on four layered semiconductors, that index less the one within the layers was 0.2 to 0.6 too high, so a large birefringence may be half the real one, and a small one many times too small or of the wrong sign.", "Coordinates of k are in the reciprocal axes of the conventional cell.", "The remaining notes are on the crystal's structure and ground state.", "The gap in r²SCAN+rVV10 is typically 20 to 30% too narrow, by our tests."], "structure": {"cell": {"a": 5.219, "c": 8.889}, "sites": [["Rb", "1a", 0, 0, 0], ["As", "4h", "1/3", "2/3", 0.302], ["O", "6i", 0.5, 0, 0.1919], ["F", "1b", 0, 0, 0.5]], "relaxed_in": "r²SCAN+rVV10", "starting_structure": "a calculated one from the Open Quantum Materials Database"}, "values": {"refractive_index_at_long_wavelengths": 1.79, "electronic_permittivity": 3.22, "refractive_index_at_589_nm": 1.83, "refractive_index_at_589_nm_by_polarisation": {"across c": 1.87, "along c": 1.74}, "birefringence_at_long_wavelengths": 0.117, "birefringence_at_589_nm": 0.13, "abbe_number": 31, "onset_of_direct_absorption_at_1_per_μm_eV": 4.83, "onset_above_band_gap_eV": 0.18, "onset_of_direct_absorption_at_10_per_μm_eV": 4.85, "direct_absorption_at_589_nm_per_μm": 0, "efficiency_of_an_ideal_solar_cell_0.5_μm_thick_by_direct_absorption_percent": 0.0}, "ground_state": {"method": "r²SCAN+rVV10", "program": "dft", "energy_above_hull_meV_per_atom": 62, "magnetic_order": "none"}, "notes_on_the_results": {"notes": ["Every transition is moved up by 0.96 eV, which makes the least direct gap 4.83 eV, as in HSE06. The band gap in HSE06 is 4.66 eV, and without phonons nothing is absorbed between the two.", "The transition across r²SCAN+rVV10's least direct gap, at a point near k = (0.38, 0.25, 0), is weak: its Kane energy 2|p|²/m is 0.73 eV, as a mean over polarisations (1.1 across c and 0.00 along c). The first transition at that point whose mean Kane energy is 1 eV or more lies 2.30 eV higher. But absorption is strong just above that gap, so the transition across the least direct gap doesn't describe the edge.", "Some polarisation reaches 1 per μm at 4.83 eV, and at 4.97 eV all of them do, a spread of 0.14 eV. By axis, it is first reached at 4.83 eV across c and 4.97 eV along c.", "Up to 12 eV, the mean ε₂, smoothed by 0.1 eV, has 5 peaks, of which the lowest in energy and the most prominent are 1.8 at 5.0 eV, 4.2 at 7.9 eV, 3.9 at 9.0 eV and 3.4 at 10.6 eV.", "The onsets share the error of HSE06's gap. In our tests on crystals other than halides to which it gave 4 to 6 eV, HSE06 missed 14 measured band gaps by 0.4 eV on average, nearly always too narrow, and 28 edges of absorption by as much, either way."]}, "run_times": {"this_property": ["HSE06 single point with band energies (12 atoms, 48 k-points, bands at 6 k-points): 22 s on 16 vCPUs (Intel Xeon).", "r²SCAN+rVV10 single point with independent-particle optics (12 atoms, 108 k-points, 99 bands, k·p interpolation between the k-points): 40 s on 4 vCPUs (Intel Xeon).", "r²SCAN+rVV10 single point with independent-particle optics (12 atoms, 108 k-points, 1 k-point for the optics, 24 empty bands): 19 s on 4 vCPUs (Intel Xeon).", "Together these used 9.8 vCPU-minutes."]}}